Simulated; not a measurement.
{"property": "migration barrier of a dopant or an impurity", "host": "WS2", "host_structure": "bulk 2H", "guest": "N", "defect": "interstitial N", "charge": -1, "unpaired_electrons": 0, "choice_of_charge": "A rough first look in r²SCAN tried the charges +3, +1, 0 and −1, and set aside +3, for which it had no lowest form that held its carriers. This one was taken as the lowest of the rest over part of the gap. It needn't be the stable one at a given Fermi level.", "definition": "The highest point of the lowest path that was found on which the guest can travel without end in at least one direction, counted from the defect's lowest form (a form is a relaxed local minimum), at a fixed charge and spin. As for diffusion in equilibrium, the path needn't pass through that form, though a guest that starts there has to get out of it first. The guest may take a host atom's site while that atom stays beside it (within 3.3 Å for the lowest form, unless the path has a lower one, and about 4.7 Å on the way, or 0.3 Å more in the larger cell). It leaves out the energy to form the defect, and any trapping at others.", "method": "Plane-wave PAW DFT in our DFT code, on the host's measured lattice (Schutte et al., 1987, doi:10.1016/0022-4596(87)90057-0), with the supercell fixed and all atoms free, but for one far atom in each layer, whose two coordinates along the layer were fixed to keep the layers in register. Forms were relaxed from many starts and joined by climbing-image elastic bands, in r²SCAN at 420 eV, in 72 sites with one mean-value k-point. The search then went on from its low forms and hops in 192 sites with one mean-value k-point. In all it took 184 relaxations and 146 bands in r²SCAN. r²SCAN's barrier is from single points on the deciding structures, at 520 eV with 2×2×2 k-points. HSE06's adds to each of those the change from r²SCAN to HSE06 in the 72-site cell, where both relaxed the forms and the bands. HSE06 had no search of its own. The barrier has no spin polarisation. Single points at 420 eV, with the searches' k-points, then tested the lowest form and the highest saddle against r²SCAN's triplet and, if that lay under 2.5 eV above, against a start with opposite spins. Warnings about magnetism can come from those. A charged cell has a uniform background, and no correction, which would nearly cancel in a barrier. There is no zero-point, thermal, spin–orbit or added dispersion term.", "known_errors": "Against measured barriers of interstitials, r²SCAN missed 13 in covalent semiconductors, mostly silicon, by 0.11 eV on average (at worst 0.75 too low); 5 of H, Li and He in TiO₂, SnO₂ and In₂O₃ by 0.42 eV on average (at worst 1.15 too low); and 10 loosely measured ones, most in nitrides, by 0.43 eV on average (at worst 1.15 too low). HSE06 did about as well. None was of a halogen or in HfO₂, ZrO₂ or Al₂O₃, and a measured barrier can include trapping or be along a harder direction. The search can miss a lower form or path. A second one, with other random starts and twice the effort, moved 3 of 97 barriers by over 0.1 eV. VASP, on the same structures, came within 0.02 eV of 18 r²SCAN barriers of closed-shell defects in hosts with a gap, on average, and 0.11 at worst.", "migration_barrier_eV": {"r2SCAN": 2.62, "HSE06": 2.77}, "r2SCAN_barrier_is_for_travel": "within the (0 0 1) plane", "directions": {"about": "These are r²SCAN's as relaxed, and those by extent count from form A. Directions and planes are in the conventional cell, and stand for their equivalents, which together may span more dimensions than one path does. All but the lowest had a lighter search, and so are upper bounds.", "r2SCAN_barriers_by_extent_of_travel_eV": {"within the (0 0 1) plane": 2.62, "in all three dimensions": 3.37}}, "path": {"about": "Structures and energies here are r²SCAN's as relaxed, before the final single points, and energies count from form A. A letter stands for all of a form's copies by symmetry, and a hop may be taken either way. Up to five of the lowest forms are listed, with those on the path. Other atoms than those named may lie well off their sites.", "forms": {"A": {"r2SCAN_energy_eV": 0.0, "is": "N 0.7 Å from a site of S, with a displaced S atom 1.7 Å from it. Nearest to the guest are 1 S at 1.67 Å and 3 W at 2.09 Å."}, "B": {"r2SCAN_energy_eV": 1.45, "is": "N between the sites. Nearest to the guest are 1 S at 1.48 Å."}, "C": {"r2SCAN_energy_eV": 1.57, "is": "N 0.8 Å from a site of S, with a displaced S atom 1.6 Å from it. Nearest to the guest are 1 S at 1.63 Å and 2 W at 2.04 Å."}, "D": {"r2SCAN_energy_eV": 1.74, "is": "N between the sites. Nearest to the guest are 3 W at 1.90 to 1.91 Å."}, "E": {"r2SCAN_energy_eV": 2.05, "is": "N 0.6 Å from a site of S, with a displaced S atom 2.8 Å from it. Nearest to the guest are 3 W at 2.01 to 2.02 Å."}}, "hops": [{"hop": 1, "between": ["B", "B"], "largest_moves": "N by 1.9 Å", "r2SCAN_energies_along_it_eV": [1.45, 1.65, 2.62, 1.65, 1.45], "is_the_highest": true}], "a_sequence_of_hops_that_repeats": [1], "at_the_highest_saddle": "Nearest to the guest are 2 S at 1.71 Å.", "r2SCAN_top_of_the_lowest_path_found_that_passes_through_A_as_relaxed_eV": 3.28}, "r2SCAN_as_relaxed_by_sites_in_the_supercell_eV": {"72": 2.56, "192": 2.62, "72, for the larger cell's form and saddle": 2.56}, "structures": {"about": "The cells are the host's measured ones. The atoms are those within 4.5 Å of the guest, in Å from it, as r²SCAN relaxed them. The saddle needn't lie beside the lowest form.", "space_group": "P6_3/mmc (194)", "conventional_cell_ang": [[3.153, 0.0, 0.0], [-1.577, 2.731, 0.0], [0.0, 0.0, 12.323]], "supercell_ang": [[12.612, 0.0, 0.0], [-6.306, 10.922, 0.0], [0.0, 0.0, 24.646]], "lowest_form": ["N 0.00 0.00 0.00", "S 0.00 0.00 -1.67", "W 0.00 1.78 1.09", "W 1.54 -0.89 1.09", "W -1.55 -0.89 1.09", "S 0.00 0.00 2.71", "S 1.52 2.67 -0.56", "S 3.07 -0.02 -0.56", "S -3.07 -0.01 -0.56", "S -1.53 2.67 -0.56", "S -1.55 -2.66 -0.56", "S 1.55 -2.66 -0.56", "W 3.14 1.81 0.98", "W -3.14 1.81 0.98", "W 0.00 -3.63 0.98", "S 1.59 2.75 2.57", "S 3.18 0.00 2.57", "S -1.60 2.76 2.57", "S -3.19 0.00 2.57", "S 1.59 -2.76 2.57", "S -1.59 -2.76 2.57", "S 0.00 1.84 -3.81", "S 1.59 -0.92 -3.81", "S -1.60 -0.92 -3.81"], "highest_saddle": ["N 0.00 0.00 0.00", "S 0.65 -0.37 1.54", "S -0.65 0.37 -1.54", "S -0.84 2.28 1.59", "S 2.39 0.41 -1.59", "S 0.84 -2.28 -1.59", "S -2.40 -0.42 1.59", "W 0.84 -0.48 -3.18", "W -0.84 0.48 3.18", "S 0.82 3.15 -1.54", "S -0.82 -3.15 1.54", "S 2.32 2.29 1.54", "S -2.32 -2.29 -1.54", "W -0.75 2.23 -3.11", "W 2.31 0.46 3.11", "W 0.75 -2.23 3.10", "W -2.31 -0.46 -3.11", "S -2.33 3.15 -1.53", "S 2.33 -3.15 1.53", "S 3.90 -0.44 1.53", "S -3.90 0.44 -1.53"]}, "warnings_in_any_run_including_those_set_aside": {"cutoff_below_recommended": "The cutoff of 420 eV is below the recommended 500 eV.", "lost_moment": "An atom or the cell lost its initial magnetic moment.", "neb_end_point": "The last end point has a residual force of 0.0522 eV/Å, so the barrier from this end point is underestimated."}, "run_times": ["a first look at one charge, with several r²SCAN relaxations side by side, in our DFT code (73 atoms): 309 s on 16 vCPUs (AMD EPYC).", "a stretch of the search, which is many r²SCAN relaxations and elastic bands, in our DFT code, 4 runs (73 to 193 atoms): 1,991 to 6,531 s each on 16 vCPUs (AMD EPYC).", "r²SCAN single point, in our DFT code, 2 runs (73 atoms): 18 to 71 s each on 16 vCPUs (AMD EPYC).", "r²SCAN single point, at the higher cutoff and on the finer mesh, in our DFT code, 2 runs (193 atoms): 253 to 306 s each on 16 vCPUs (AMD EPYC).", "relaxations in r²SCAN and then in HSE06, in our DFT code (73 atoms): 101 s on 16 vCPUs (AMD EPYC).", "elastic bands in r²SCAN and then in HSE06, with their ends' relaxations, in our DFT code (73 atoms): 377 s on 16 vCPUs (AMD EPYC).", "HSE06 single point, in our DFT code (73 atoms): 69 s on 16 vCPUs (AMD EPYC).", "r²SCAN single points that test a closed shell against spin-polarised states, in our DFT code (193 atoms): 782 s on 16 vCPUs (AMD EPYC).", "r²SCAN and HSE06 single points that test a closed shell against spin-polarised states, in our DFT code, 2 runs (73 atoms): 401 to 469 s each on 16 vCPUs (AMD EPYC)."]}